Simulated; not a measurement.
{"formula": "YCuSe2", "space_group": "P2/m", "property": "effective masses", "method": {"name": "r²SCAN without spin–orbit coupling or phonons, as the bare bands' conductivity masses, averaged over each edge's carriers at 300 K", "program": "The DFT code and BoltzTraP2 26.3.1", "known_error": "In our tests against HSE06 with spin–orbit coupling, r²SCAN's mean masses were 8% off for the electrons of 12 semiconductors and 13% off for the holes of nine, which were mostly too light."}, "notes": ["A carrier's mass is the harmonic mean over directions.", "The distance to the next band is the least at one k-point, among the states within 0.1 eV of the edge.", "Coordinates of k are in the reciprocal axes of the conventional cell.", "The remaining notes are on the crystal's structure and ground state.", "r²SCAN puts Cu's and Ag's filled d levels too high, so such a compound's gap is typically 0.6 to 1.1 eV too narrow, and can close."], "values": {"electron_mass_mₑ": 0.41, "electron_masses_by_direction_mₑ": {"at 10° from [10−1]": 0.29, "at 5° from [101]": 0.45, "along b": 0.65}, "electron_density_of_states_mass_mₑ": 0.41, "effective_density_of_conduction_states_at_300_K_per_cm3": 6.7e+18, "conduction_bottom_at": "zone-boundary point k = (0.5, 0.5, −0.5)", "distance_to_the_next_conduction_band_eV": 0.57, "hole_mass_mₑ": 0.7, "hole_masses_by_direction_mₑ": {"at 16° from c": 0.55, "at 16° from the normal to the bc plane": 0.76, "along b": 0.88}, "hole_density_of_states_mass_mₑ": 0.73, "effective_density_of_valence_states_at_300_K_per_cm3": 1.6e+19, "valence_top_at": "Γ", "distance_to_the_next_valence_band_eV": 0.02}, "structure": {"cell": {"a": 6.448, "b": 4.07, "c": 7.048, "beta": 91.22}, "sites": [["Y", "1a", 0, 0, 0], ["Y", "1f", 0, 0.5, 0.5], ["Cu", "2m", 0.3663, 0, 0.3397], ["Se", "2m", 0.2532, 0, 0.6718], ["Se", "2n", 0.2557, 0.5, 0.1711]], "relaxed_in": "r²SCAN", "starting_structure": "a calculated one from the Alexandria database"}, "ground_state": {"method": "r²SCAN", "program": "dft", "energy_above_hull_meV_per_atom": 7, "magnetic_order": "none"}, "run_times": {"this_property": ["r²SCAN single point with band energies (8 atoms, 48 k-points, bands at 84 k-points): 16 s on 4 vCPUs (AMD EPYC).", "r²SCAN single point with band energies, 4 runs (8 atoms, 48 k-points): from 10 s (bands at 320 k-points) to 12 s (bands at 265 k-points) on 16 vCPUs (AMD EPYC), summing to 44 s.", "BoltzTraP2, band interpolation and Boltzmann transport (8 atoms, 4 bands, 593 irreducible k-points): 7 s on 4 vCPUs (AMD EPYC).", "Together these used 13 vCPU-minutes."]}}